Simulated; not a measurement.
{"formula": "YMnInTe3", "space_group": "Pnma", "property": "effective masses", "method": {"name": "r²SCAN+rVV10 without spin–orbit coupling or phonons, as the bare bands' conductivity masses, averaged over each edge's carriers at 300 K", "program": "The DFT code and BoltzTraP2 26.3.1", "known_error": "We have no test on magnets, whose masses depend strongly on the functional."}, "notes": ["A carrier's mass is the harmonic mean over directions.", "The distance to the next band is the least at one k-point, among the states within 0.1 eV of the edge.", "The masses are averaged over magnetic domains.", "Spin–orbit coupling on its heavy atoms can change the masses markedly.", "The moments are held in their order, which a real crystal may have lost at 300 K. Another order, even of nearly the same energy, can halve or double a heavy mass.", "The remaining notes are on the crystal's structure and ground state.", "Without a U, the gap in r²SCAN+rVV10 of a compound with moments on an open d shell can be several times too narrow.", "r²SCAN+rVV10 can choose the wrong magnetic order, or give one to a crystal that really has none."], "structure": {"cell": {"a": 11.574, "b": 4.349, "c": 14.983}, "sites": [["Y", "4c", 0.0142, 0.25, 0.2456], ["Mn", "4c", 0.2377, 0.25, 0.7135], ["In", "4c", 0.2719, 0.25, 0.0056], ["Te", "4c", 0.0435, 0.25, 0.6147], ["Te", "4c", 0.2623, 0.25, 0.3252], ["Te", "4c", 0.4257, 0.25, 0.6083]], "relaxed_in": "r²SCAN+rVV10", "starting_structure": "a calculated one from the Open Quantum Materials Database"}, "values": {"electron_mass_mₑ": 1.6, "electron_masses_by_direction_mₑ": {"along a": 0.97, "along c": 2.2, "along b": 2.8}, "electron_density_of_states_mass_mₑ": 3.5, "effective_density_of_conduction_states_at_300_K_per_cm3": 1.7e+20, "distance_to_the_next_conduction_band_of_its_spin_eV": 0.0, "hole_mass_mₑ": 0.68, "hole_masses_by_direction_mₑ": {"along b": 0.44, "along a": 0.88, "along c": 1.0}, "hole_density_of_states_mass_mₑ": 1.1, "effective_density_of_valence_states_at_300_K_per_cm3": 2.9e+19, "distance_to_the_next_valence_band_of_its_spin_eV": 0.0}, "ground_state": {"method": "r²SCAN+rVV10", "program": "dft", "energy_above_hull_meV_per_atom": 31, "magnetic_order": "antiferromagnetic"}, "notes_on_the_results": {"notes": ["The magnetic cell is twice as large as the crystal's primitive cell. That folds the bands, so the next band can be the same one, brought from another wavevector."]}, "run_times": {"this_property": ["r²SCAN+rVV10 single point with band energies, 11 runs (48 atoms, 36 k-points, spin-polarised): from 53 s (bands at 2 k-points) to 15 min (bands at 131 k-points) on 16 vCPUs, summing to 71 min.", "BoltzTraP2, band interpolation and Boltzmann transport (48 atoms, 34 bands, 615 irreducible k-points): 10 s on 4 vCPUs (AMD EPYC).", "Together these used 19 vCPU-hours."]}}